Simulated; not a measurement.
{"film": "amorphous Ga–Zn oxide (Ga:Zn = 1:2)", "defect": "one added H", "method": "Plane-wave PAW DFT in VASP 6.6.1, with the potentials In_d, Ga_d_GW, Zn, O and H, at 450 eV, in a periodic amorphous cell of about 72 metal atoms, made self-consistent at the one k-point (¼, ¼, ¼). Each run begins with a rough one in PBEsol, which in a charged cell gives a BRMIX warning, as it starts from neutral atoms. Every run is a single point at a structure that r²SCAN relaxed in our DFT code, in a cell that a learned potential had quenched. A defect's structure is a minimum from a search about one site. It needn't be the lowest there, nor its charge the stable one. The cell has one defect for about 100 O, and a uniform background cancels any charge. Its O are matched to the perfect film's by the least movement, which also names any vacant site, and a distance from the defect is from the nearest of that site and its H. The O K edge is the absorption of X-rays by one O's 1s electron, in the dipole approximation, as the mean of three polarisations. The cell is made self-consistent, without spin, with a whole 1s electron or half of one taken from that O and from the cell, in the meta-GGA r²SCAN or LAK. With that density held, the empty levels are found at four special k-points. A line's energy is its level, plus the cost in total energy of the whole hole in the same functional, plus one constant for each method, which puts crystalline ZnO's highest peak at 537.6 eV, the median of seven published spectra, which span 1.1 eV. Lines are Gaussians, 1 eV wide at half height, and there are no vibrations or excitations of a second electron. Everything is for 528 to 548 eV. The edge is where the cross-section first reaches 0.25 Mb, the mean energy is weighted by it, and a peak is a maximum that stands out by 3% of the highest. An initial-state shift is the depth of r²SCAN's 1s level with no hole, less the mean in the perfect cell. For that, the levels of the half of the atoms that lie furthest from the defect are aligned with the perfect cell's. The O is the hydroxyl's, or at a vacancy the one within 4 Å whose level the vacancy changes most, up or down. It's compared with the O at the same site of the perfect film. A film's spectrum would be the mean over all its O. The initial-state shifts aren't corrected for the charged defect's periodic images or background. In, Ga and Zn count as bonded to O within 2.65, 2.35 and 2.5 Å, and to H within 2.45, 2.2 and 2.25, and H to O within 1.3.", "film's_making": "The film is modelled by 7 cubic, periodic and stoichiometric cells of 156 atoms, with no surface and no hydrogen of their own. A learned potential cooled each from a melt, at 30 K/ps from 1,900 to 700 K, at no pressure. Most compositions were cooled more slowly, but those like this one then tend to crystallise. 1 more of this film's cells was dropped for beginning to crystallise. r²SCAN relaxed the cells to zero pressure, though a cube keeps a shear stress of about 1 GPa, and aged them: it put a vacancy (neutral, and +2) or a proton at each O, or a hydride beside each metal atom, relaxed, undid that and relaxed again, and kept any form that was over 0.04 eV lower with no O–O or metal–metal bond. A wider search can still find lower ones. A sputtered or ALD film isn't made so, and its structure may differ.", "known_errors": "At three sites in r²SCAN with a whole hole, a 3×3×3 mesh in place of the four k-points changed the cross-section by 1% on average, and moved the edge and peaks by at most 0.1 eV, though a faint peak can come or go. No larger cell was tried, and no second code has repeated a spectrum.", "lab_check": "Six measured peaks of crystalline β-Ga₂O₃, In₂O₃ and Mg(OH)₂ were compared with our nearest ones. On the scale that we had fixed beforehand, from the highest peaks of ZnO and MgO, r²SCAN's with a whole hole were 1.0 eV off on average, or 30% of the peaks' spacing, which misses our bar of 15%. That matched different peaks of MgO, so after seeing the spectra we set the scale here on ZnO alone. On it the miss is 0.5 eV (15%) with a whole hole in either functional, which is no fresh test. Half a hole does as well on the oxides, but gives no separate first peak in the hydroxide. The heights weren't checked, and we found no measured spectrum of a film like these or of a defect.", "series": "O K edges: added H atoms in amorphous Ga–Zn oxide (Ga:Zn = 1:2)", "cell": {"name": "cell 4, site 104", "atoms_with_no_defect": "Ga24 Zn48 O84", "side_Å": 12.56, "film's_density_g/cm³": 5.14}, "charge": "+1", "hydrogen_is": "a hydroxyl", "atoms_within_4_Å_of_the_defect_or_described_below,_by_their_numbers_in_this_cell,_xyz_in_Å": "H 156: 0.00 0.00 0.00; O 123: -0.16 0.76 -0.60; O 114: 0.40 -1.89 0.52; Ga 10: 1.74 1.06 -1.27; Zn 41: -1.93 0.29 -1.59; Zn 44: 0.49 -2.12 -1.44; O 131: 1.82 -0.72 -1.91; O 90: 1.90 1.94 0.48; O 87: -0.50 1.69 2.12; Zn 62: -2.18 0.87 1.46; Ga 0: -1.15 -2.17 1.46; Ga 18: 0.34 2.77 0.89; O 101: -1.57 -0.68 2.45; O 78: -1.61 -1.50 -2.10; O 104: -3.14 0.82 -0.17; Zn 47: 0.01 0.15 3.44; Zn 38: 2.07 -2.48 1.44; O 72: 1.09 1.68 -2.93; Zn 66: -0.57 2.66 -2.43; O 124: -0.06 3.67 -0.72; O 109: -2.65 -2.62 0.45; O 89: -2.34 2.00 -2.49", "about_this_form": ["The film doesn't go back once this defect is undone, so its changes include a lasting rearrangement."], "O": "atom 123", "is": "a hydroxyl's O", "neighbours_(and_how_many_O_each_metal_has)": "Ga at 2.04 Å (5 O), Zn at 2.08 Å (4 O); H at 0.979 Å", "from_the_defect_Å": 0.98, "in_the_perfect_film": "Ga at 1.90 Å (4 O), Ga at 2.00 Å (5 O), Zn at 2.03 Å (4 O), Zn at 2.09 Å (4 O)", "moved_from_there_Å": 0.67, "initial-state_shift_in_r²SCAN_eV": 0.44, "of_which_the_change_from_the_perfect_film_eV": 0.43, "absorption_in_the_perfect_film": {"cross-section_in_Mb_at_every_0.5_eV_from_528_eV": {"r²SCAN, whole hole": "0.00 0.00 0.00 0.00 0.00 0.00 0.01 0.03 0.11 0.28 0.55 0.86 1.04 1.03 0.88 0.71 0.64 0.64 0.75 0.93 0.99 0.88 0.76 0.75 0.73 0.69 0.69 0.62 0.51 0.48 0.49 0.49 0.46 0.39 0.32 0.30 0.32 0.31 0.30 0.30 0.31", "r²SCAN, half a hole": "0.00 0.00 0.00 0.00 0.00 0.01 0.03 0.07 0.16 0.29 0.49 0.73 0.92 1.01 0.93 0.79 0.65 0.62 0.78 1.03 1.11 1.00 0.96 0.95 0.90 0.95 0.92 0.78 0.69 0.66 0.68 0.66 0.59 0.47 0.40 0.41 0.40 0.37 0.36 0.36 0.36", "LAK, whole hole": "0.00 0.00 0.00 0.00 0.00 0.00 0.01 0.04 0.13 0.31 0.56 0.84 1.00 1.00 0.87 0.70 0.62 0.61 0.73 0.89 0.93 0.81 0.71 0.71 0.70 0.67 0.66 0.60 0.51 0.48 0.49 0.48 0.45 0.39 0.33 0.31 0.31 0.31 0.29 0.29 0.31"}, "peaks_in_eV_(and_Mb)": {"r²SCAN, whole hole": "534.2 (1.06), 537.9 (1.00)", "r²SCAN, half a hole": "534.5 (1.01), 537.9 (1.12), 540.7 (0.96)", "LAK, whole hole": "534.2 (1.02), 537.8 (0.94)"}, "edge_eV": {"r²SCAN, whole hole": 532.42, "r²SCAN, half a hole": 532.38, "LAK, whole hole": 532.36}, "mean_energy_eV": {"r²SCAN, whole hole": 538.86, "r²SCAN, half a hole": 539.26, "LAK, whole hole": 538.85}}, "absorption_with_the_defect": {"cross-section_in_Mb_at_every_0.5_eV_from_528_eV": {"r²SCAN, whole hole": "0.00 0.00 0.00 0.00 0.00 0.00 0.00 0.00 0.01 0.04 0.11 0.25 0.50 0.79 1.00 1.02 0.98 0.98 1.05 1.12 1.04 1.02 1.02 0.94 0.89 0.89 0.83 0.74 0.62 0.45 0.38 0.37 0.33 0.30 0.28 0.28 0.28 0.26 0.27 0.28 0.28", "r²SCAN, half a hole": "0.00 0.00 0.00 0.00 0.00 0.00 0.00 0.01 0.02 0.06 0.12 0.23 0.38 0.59 0.72 0.68 0.67 0.74 0.77 0.82 0.98 1.18 1.31 1.30 1.28 1.25 1.21 1.19 0.95 0.70 0.60 0.52 0.45 0.40 0.37 0.36 0.34 0.32 0.32 0.32 0.33", "LAK, whole hole": "0.00 0.00 0.00 0.00 0.00 0.00 0.00 0.00 0.01 0.04 0.11 0.25 0.47 0.75 0.99 1.05 1.02 1.00 1.05 1.09 0.97 0.92 0.95 0.89 0.83 0.83 0.83 0.77 0.66 0.48 0.39 0.37 0.34 0.31 0.29 0.28 0.28 0.26 0.25 0.27 0.28"}, "peaks_in_eV_(and_Mb)": {"r²SCAN, whole hole": "535.3 (1.03), 537.4 (1.12)", "r²SCAN, half a hole": "535.1 (0.73), 539.2 (1.32)", "LAK, whole hole": "535.4 (1.05), 537.4 (1.10)"}, "edge_eV": {"r²SCAN, whole hole": 533.49, "r²SCAN, half a hole": 533.58, "LAK, whole hole": 533.49}, "mean_energy_eV": {"r²SCAN, whole hole": 539.14, "r²SCAN, half a hole": 539.91, "LAK, whole hole": 539.15}}, "change_from_the_perfect_film_eV": {"edge": {"r²SCAN, whole hole": 1.07, "r²SCAN, half a hole": 1.21, "LAK, whole hole": 1.13}, "mean energy": {"r²SCAN, whole hole": 0.29, "r²SCAN, half a hole": 0.64, "LAK, whole hole": 0.31}}, "run_times": ["r²SCAN ground state, with core levels and field gradients, in VASP, 2 runs (156 to 157 atoms): 521 to 577 s each on 16 vCPUs (AMD EPYC, Intel Xeon).", "r²SCAN single point with a core hole, and its absorption at that density, in VASP, 2 runs (156 to 157 atoms): 1,356 to 1,657 s each on 16 vCPUs (AMD EPYC, Intel Xeon).", "r²SCAN single point with half a core hole, and its absorption at that density, in VASP, 2 runs (156 to 157 atoms): 1,789 to 2,529 s each on 16 vCPUs (AMD EPYC, Intel Xeon).", "LAK single point with a core hole, and its absorption at that density, in VASP, 2 runs (156 to 157 atoms): 1,203 to 1,536 s each on 16 vCPUs (AMD EPYC, Intel Xeon).", "LAK ground state, with core levels and field gradients, in VASP, 2 runs (156 to 157 atoms): 581 to 657 s each on 16 vCPUs (AMD EPYC, Intel Xeon)."]}